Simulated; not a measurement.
{"formula": "Cu4O3", "space_group": "I4_1/amd", "property": "the band gap in LAK, TASK, mTASK or HLE17, semilocal stand-ins for a hybrid", "method": {"name": "a meta-GGA made for gaps, starting from the crystal as relaxed in r²SCAN", "program": "VASP 6.6.1", "settings": {"functional": "TASK"}, "run_in": "TASK", "in_general": "Each meta-GGA is self-consistent on the ground state's structure and magnetic order, without spin–orbit coupling. Against measured gaps, our mean signed errors for s–p semiconductors and for insulators over 4.5 eV were: TASK +0.1 and −0.5 eV, mTASK +0.4 and +0.5, LAK −0.2 and −2.4, HLE17 −0.3 and −1.7, and r²SCAN −0.6 and −2.5. All were low for oxides with empty d shells, and TASK averaged −0.7 in oxides and fluorides. VASP gives the levels, and our own scripts find the band edges. Any check in GPAW calls Libxc through a wrapper of our own for LAK and HLE17, and makes some of its PAW files afresh."}, "structure": {"origin_choice": 2, "cell": {"a": 5.799, "c": 9.846}, "sites": [["Cu", "8c", 0, 0, 0], ["Cu", "8d", 0, 0, 0.5], ["O", "4a", 0, 0.75, 0.125], ["O", "8e", 0, 0.25, 0.1366]], "relaxed_in": "r²SCAN", "starting_structure": "a measured one from the Crystallography Open Database"}, "values": {"band_gap_in_TASK_in_eV": 0.53, "excess_of_the_least_direct_gap_over_the_band_gap_in_TASK_in_eV": 0.18}, "notes_on_the_results": {"notes": ["Band gap in TASK, by VASP, on the structure and in the magnetic order that r²SCAN gave: 0.53 eV, indirect. The least direct gap is 0.70 eV. That is in the zone of the magnetic cell, which is twice as large as the crystal's primitive cell and folds its bands.", "Band gap in r²SCAN itself, by our DFT code in the ground state: 0.60 eV, indirect.", "Moments within atomic spheres in TASK: Cu 0.02 to 0.58 μB (r²SCAN has 0.02 to 0.57), O 0.00 to 0.16 μB (r²SCAN has 0.00 to 0.15)."]}, "run_times": {"this_calculation": ["VASP, TASK ground state and band-edge search, including its r²SCAN start (28 atoms, 60 k-points, spin-polarised): 1.7 h on 16 vCPUs (AMD EPYC)."]}}